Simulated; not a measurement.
{"formula": "InTi4N3", "space_group": "P6_3/mmc", "property": "surface energy and work function", "of": {"face": "(1 0 -1 1)", "terminations": ["In, with Ti at 0.61 Å, Ti at 1.13 Å, N at 1.35 Å, TiN at 2.10 Å, In at 2.60 Å, N at 2.82 Å, Ti at 3.11 Å, Ti at 3.21 Å, Ti (out of TiN) at 3.55 Å, Ti at 3.73 Å, N at 3.95 Å, N at 4.12 Å, N at 4.28 Å and TiN at 4.70 Å beneath it as cut", "Ti, with N (out of TiN) at 0.99 Å, In at 1.47 Å, Ti at 1.98 Å, Ti at 2.08 Å, Ti at 2.60 Å, N at 2.82 Å, N at 2.99 Å, TiN at 3.57 Å, Ti at 3.99 Å, In at 4.07 Å, N at 4.29 Å and Ti at 4.59 Å beneath it as cut"]}, "method": {"name": "r²SCAN on a slab", "program": "dft", "known_error": "In our r²SCAN tests, work functions were 0.2 eV too low on average and up to 0.7 (37 faces of 16 crystals), and five elements' mean surface energies within 21% of measurement; compounds' are untested."}, "notes": ["The surface stress is rough: in our test on one face of a metal, it went from 0.8 to 1.9 N/m with the mesh and the thickness.", "The cut isn't flat, but goes round some atoms.", "The cut breaks 38.5 Ti–Ti (2.90 to 3.05 Å), 16.5 Ti–N (2.07 to 2.15 Å), 6.9 In–Ti (2.97 Å) and 5.5 In–In (3.02 Å) bonds per nm², for the two new faces together.", "The slab's two sides differ, so its energy and stress are their means, and any pair of numbers is in the order of the terminations.", "The slab is bare and stoichiometric. A learned potential (PET-OMat) chose its cut and starting positions, from which r²SCAN relaxed it, with its middle held. A reconstruction may have been missed, and no other thickness was tried."], "values": {"mean_surface_energy_J_per_m2": 1.88, "work_function_eV": [3.47, 3.2], "mean_tensile_surface_stress_averaged_over_directions_N_per_m": 3.4, "outer_atoms_move_out_from_slab_middle_A": [{"In": 0.14}, {"Ti": -0.24}]}, "structure": {"cell": {"a": 3.02, "c": 23.909}, "sites": [["In", "2c", "1/3", "2/3", 0.25], ["Ti", "4e", 0, 0, 0.1492], ["Ti", "4f", "1/3", "2/3", 0.0523], ["N", "2a", 0, 0, 0], ["N", "4f", "1/3", "2/3", 0.6026]], "relaxed_in": "r²SCAN", "starting_structure": "a calculated one, made by putting other elements into a structure from the Materials Project or the Crystallography Open Database and relaxing it with the learned potential PET-OMat", "slab": {"atoms": 64, "thickness_A": 10.4, "surface_cell": {"a": 3.02, "b": 24.1, "gamma": 86.4}}}, "ground_state": {"method": "r²SCAN", "program": "dft", "energy_above_hull_meV_per_atom": 0, "magnetic_order": "none"}, "run_times": {"this_property": ["The learned potential PET-OMat, first guess at the structure, which DFT may not use (16 atoms): 10 s on 4 vCPUs (Intel Xeon).", "The learned potential PET-OMat, screening and relaxations of candidate slabs, 4 runs: from 33 s (at most 112 atoms, 1 face) to 2.2 min (at most 200 atoms, 4 faces) on 16 vCPUs, summing to 5.2 min.", "r²SCAN relaxation in a fixed cell, 2 runs (64 atoms, 24 k-points, cell with vacuum): 6 s (5 steps) and 10 s (7 steps) on one H100 GPU.", "r²SCAN relaxation in a fixed cell (16 atoms, 144 k-points, cell with vacuum, 5 steps): 15 s on 16 vCPUs (Intel Xeon).", "r²SCAN relaxation in a fixed cell (32 atoms, 84 k-points, cell with vacuum, 5 steps): 2.2 min on 4 vCPUs (Intel Xeon 6975P-C).", "r²SCAN single point, 3 runs: from 21 s (16 atoms, 324 k-points, cell with vacuum) to 83 s (64 atoms, 54 k-points, cell with vacuum) on 16 vCPUs, summing to 2.6 min.", "r²SCAN single point, 4 runs: from 20 s (16 atoms, 972 k-points) to 4.1 min (16 atoms, 1,350 k-points) on 4 vCPUs, summing to 9.4 min.", "r²SCAN single point (64 atoms, 54 k-points, cell with vacuum): 9 s on one H100 GPU.", "Together these used 2.9 vCPU-hours and 25 s of an H100.", "These runs were for 4 cuts of its faces together."]}}